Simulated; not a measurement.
{"formula": "KAsSe2", "space_group": "Cc", "property": "relaxed structure and ground state", "method": {"name": "revPBE", "program": "dft", "in_general": "The crystal is relaxed with density functional theory in a plane-wave PAW code, using revPBE, a GGA functional, with spin. DFT starts from a learned potential's guess (PET-MAD or PET-OMat) where that lies near the starting structure, and from the starting structure too where the guess goes far. A few collinear magnetic orders are tried wherever a moment survives, and the relaxation keeps the starting symmetry unless such an order lowers it. All this is at 0 K, for perfectly ordered crystals, without zero-point energy, spin–orbit coupling, a Hubbard U or long-range dispersion forces.", "caveats": ["It is sometimes given in P1, a subgroup of this structure's Cc."]}, "values": {"volume_Å3_per_atom": 37.86, "density_g_per_cm3": 2.98, "formation_energy_eV_per_atom": -0.611, "band_gap_eV": 1.7, "least_direct_gap_eV": 1.77, "magnetic_order": "none"}, "structure": {"cell": {"a": 8.115, "b": 11.905, "c": 13.079, "beta": 106.5}, "sites": [["K", "4a", 0, -0.0071, 0], ["K", "4a", 0.0636, 0.2767, 0.7583], ["As", "4a", 0.0064, 0.4187, 0.4491], ["As", "4a", 0.083, 0.3683, 0.183], ["Se", "4a", 0.3128, 0.4958, 0.2168], ["Se", "4a", 0.3245, 0.2094, -0.0007], ["Se", "4a", 0.3613, 0.0429, 0.7571], ["Se", "4a", 0.4121, 0.1059, 0.4938]], "relaxed_in": "revPBE", "starting_structure": "a calculated one from the Materials Project", "before_relaxation": {"space_group": "Cc", "cell": {"a": 7.836, "b": 10.796, "c": 12.763, "beta": 107.81}, "sites": [["K", "4a", 0, 0.014, 0], ["K", "4a", 0.0596, 0.2744, 0.7615], ["As", "4a", 0.0119, 0.4261, 0.4442], ["As", "4a", 0.0746, 0.3511, 0.1783], ["Se", "4a", 0.3071, 0.4932, 0.2112], ["Se", "4a", 0.3431, 0.2189, 0.0012], ["Se", "4a", 0.3488, 0.0459, 0.7471], ["Se", "4a", 0.3921, 0.1241, 0.4842]]}}, "measured": ["Measured at an unlisted temperature: a = 7.750 Å, b = 10.576 Å, c = 12.627 Å and β = 107.87° (Sheldrick and Häusler, Zeitschrift für anorganische und allgemeine Chemie 561, 139, 1988; COD 1540955). The relaxed volume is 23.0% larger. In the measured cell, the relaxed fractional coordinates put every atom within 0.30 Å of its measured place. One K atom's 2 nearest As in the measured crystal lie at a mean of 3.87 Å, and in the relaxed one the same atoms lie at a mean of 4.52 Å. One K atom's nearest K in the measured crystal lies at 4.19 Å, and in the relaxed one those two lie 4.75 Å apart. Either the calculation or the measurement may be at fault, since published coordinates are often much less sure than the cell."], "notes_on_the_results": {"notes": ["Relaxed KAsSe₂: space group Cc, 16 atoms in the primitive cell, 37.86 Å³ per atom, 2.98 g/cm³", "Neighbours: K1 has 6 Se at 3.57 to 3.81 Å and 1 As at 4.01 Å [1 more As at 4.47 Å]. K2 has 7 Se at 3.36 to 3.89 Å. As1 has 3 Se (1 at 2.34, 1 at 2.48 and 1 at 2.49 Å) and 1 K at 4.01 Å. As2 has 3 Se (1 at 2.35, 1 at 2.49 and 1 at 2.51 Å) [AsSe₃ trigonal pyramid]. Se1 and Se2 have 1 As at 2.34 to 2.35 Å and 4 K at 3.36 to 3.79 Å. Se3 has 2 As at 2.49 and 2.51 Å (97° apart) and 3 K (1 at 3.57, 1 at 3.69 and 1 at 3.81 Å). Se4 has 2 As at 2.48 and 2.49 Å (103° apart) and 2 K at 3.57 and 3.89 Å.", "Formation energy: −0.611 eV per atom, from bcc K (space group Im-3m), grey As (space group R-3m) and trigonal Se (space group P3_121).", "Magnetism: no moments survive from a start with parallel spins.", "Band gap (revPBE): 1.70 eV, indirect, from Γ to the zone-boundary point k = (0, 1, 0). The least direct gap is 1.77 eV, at the zone-boundary point k = (0, 1, 0). Here k is in the reciprocal axes of the conventional cell."]}, "run_times": {"this_calculation": ["The learned potential PET-MAD, first guess at the structure, which DFT may not use (16 atoms): 12 s on 4 vCPUs (Intel Xeon).", "revPBE single point (16 atoms, 24 k-points, spin-polarised): 37 s on 4 vCPUs (Intel Xeon).", "revPBE relaxation, 2 runs (16 atoms): 34 s (18 k-points, 4 steps) and 63 s (24 k-points, 11 steps) on 4 vCPUs (Intel Xeon).", "revPBE relaxation (16 atoms, 75 k-points, 2 steps): 12 s on 16 vCPUs (AMD EPYC).", "revPBE single point with band energies (16 atoms, 18 k-points, bands at 53 k-points): 24 s on 16 vCPUs (Intel Xeon).", "revPBE single point with band energies, 2 runs (16 atoms, 18 k-points): 21 s (bands at 15 k-points) and 26 s (bands at 18 k-points) on 4 vCPUs (AMD EPYC).", "Together these used 22 vCPU-minutes."]}}